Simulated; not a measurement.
{"molecule": "SnCl3", "what": "The cross section and rate for the ionisation of tin trichloride by electrons, with its polarisability, in the gas", "formula": "Cl3Sn", "about": "Each species is calculated as one molecule in vacuum, in its lowest form found. Molecules are chosen to fill series, and some have never been made.", "series": ["The ions of MCl3, in the gas", "The ions of SnCl2X, in the gas", "The ions of SnX3, in the gas", "The ions of SnH₃₋ₙClₙ, in the gas", "The ions of SnMe₃₋ₙClₙ, in the gas", "The ions of SnEt₃₋ₙClₙ, in the gas", "The ions of SnF₃₋ₙClₙ, in the gas", "The ions of SnClₙ, in the gas", "The ions of SnCl₃₋ₙBrₙ, in the gas", "The ions of SnCl₃₋ₙIₙ, in the gas", "The ions of SnCl₃₋ₙ(NH2)ₙ, in the gas", "The ions of SnCl₃₋ₙ(NMe2)ₙ, in the gas", "The ions of SnCl₃₋ₙ(NEtMe)ₙ, in the gas", "The ions of SnCl₃₋ₙ(OH)ₙ, in the gas", "The ions of SnCl₃₋ₙ(OMe)ₙ, in the gas", "The ions of SnCl₃₋ₙ(OtBu)ₙ, in the gas"], "method": {"structure": "The lowest form found of the neutral, a doublet, from starts that the learned potential OrbMol-v2 proposed. It was relaxed in ωB97X-D3(BJ), in PySCF.", "cross_section": "The binary-encounter-Bethe (BEB) model of Kim and Rudd (Phys. Rev. A 50, 3954), a formula with no fitted constant, on the binding and kinetic energies of Hartree–Fock orbitals from PySCF 2.15.1. Those are in def2-TZVP. The level with the largest share (91%) of the orbital that ωB97X-D3(BJ)'s ion lacks is moved to ωB97M-V's vertical ionisation energy, as is any that lies above that, and the others keep Hartree–Fock's energies, which are often too deep. The rates depend strongly on those levels, so they're rougher than the peak. It's the total over all the ions that a collision gives, but leaves out excitation followed by autoionisation. Orbitals of like energies are listed together. Atoms beyond Ne have that basis uncontracted, and SBKJC core potentials, after Huo and Kim (Chem. Phys. Lett. 319, 576). Ionisation from those cores is left out.", "on_G₀W₀'s_levels": "The same sum, on ωB97X-D3(BJ)'s orbitals in that basis, with their binding energies from PySCF's G₀W₀ (density-fitted, by analytic continuation), and with no level moved. Each estimates a band of the photoelectron spectrum, without spin–orbit coupling, though beyond about 20 eV a real band often breaks up into satellites. Levels that DFT puts deeper than 40 eV only keep DFT's energies, and are marked so. A level's make-up is Löwdin's, in the free atoms' orbitals. Each spin has levels of its own, which only roughly stand for the ion's multiplets.", "dipole_and_polarisability": "ωB97M-V without its VV10 term, in PySCF, with all electrons in x2c-TZVPPall and diffuse functions. The polarisability is the electronic part alone, from the dipole in small static fields."}, "checks_against_measurements": ["On 13 measured peak cross sections of main-group molecules (etchants, CO2 and halides of Si, Ga, Ge and Sn), BEB on Hartree–Fock's levels is off by a mean of 1.54 Å² (20.6%), and it misses the limits that were set beforehand (20% in values, 50% in their differences, and 85% of those with the right sign). Its mean signed error is -9.8%, and its largest is 3.71 Å². Its differences between related molecules are 38% off, and 10 of the 11 that are clearly not zero have the right sign. On those 13, BEB on G₀W₀'s levels is off by 22.7%, and misses the limits too. On 7 more (alcohols, oxides of nitrogen and C2H2), which are too few to judge, the two are off by 12.5% and 20.6%, or 16.1% and 19.5% with a rough value for SiMe4.", "The rates, and the cross sections away from the peak, aren't checked.", "On 240 measured photoelectron bands up to 20 eV, of 50 small closed-shell molecules with no metal (matched in order), G₀W₀ is off by a mean of 0.24 eV (1.6%) and at most 1.0 eV, which passes the limit of 3% that was set beforehand. On 58 measured first bands of closed shells, many with heavy atoms, G₀W₀ is off by a mean of 0.15 eV (1.3%) and at most 0.5 eV, which passes the limit of 3% that was set beforehand. Radicals' aren't checked.", "On 16 measured polarisabilities (of hydrides, halides, three metallocenes and OsO4), ωB97M-V is off by a mean of 0.31 Å³ (3.6%), which passes the limit of 6% that was set beforehand, as do its trends. It had no case like this one, so this counts as unchecked."], "vertical_ionisation_energy_eV": {"ωB97M-V": 9.64, "PBE0-D3(BJ)": 9.6, "r²SCAN-D4": 9.59, "B2GP-PLYP-D3(BJ)": 9.6, "CCSD(T)": 9.58}, "Hartree–Fock_orbitals_[binding_eV,kinetic_eV,electrons]": [[10.5, 18.4, 1, "moved to the ionisation energy"], [12.8, 23.7, 6], [13.0, 22.3, 2], [13.4, 21.7, 3], [14.2, 19.9, 3], [14.9, 21.0, 2], [17.5, 15.9, 1], [18.6, 14.5, 1], [29.5, 14.6, 4], [30.2, 13.1, 2]], "BEB_cross_section_Å²": {"10 eV": 0.034, "12 eV": 0.232, "15 eV": 1.5, "20 eV": 4.77, "30 eV": 8.9, "50 eV": 12.0, "70 eV": 12.5, "100 eV": 11.9, "200 eV": 9.05, "500 eV": 5.13, "1000 eV": 3.06}, "its_peak": {"eV": 68, "Å²": 12.5}, "BEB_rate_coefficient_for_Maxwellian_electrons_m³_per_s": {"kT = 2 eV": {"value": 2.3e-16, "with_the_methods'_highest_and_lowest_ionisation_energies": [2.3e-16, 2.3e-16]}, "kT = 3 eV": {"value": 2.2e-15, "with_the_methods'_highest_and_lowest_ionisation_energies": [2.2e-15, 2.2e-15]}, "kT = 5 eV": {"value": 1.6e-14, "with_the_methods'_highest_and_lowest_ionisation_energies": [1.6e-14, 1.6e-14]}, "kT = 10 eV": {"value": 8.8e-14, "with_the_methods'_highest_and_lowest_ionisation_energies": [8.8e-14, 8.8e-14]}}, "on_G₀W₀'s_levels": {"G₀W₀_levels_[binding_eV,kinetic_eV,electrons,make-up]": [[9.9, 19.5, 1, "48% Cl 3p, 26% Sn 5s"], [12.1, 23.9, 6, "99% Cl 3p"], [12.4, 22.6, 4, "99% Cl 3p"], [12.8, 19.9, 1, "86% Cl 3p"], [13.1, 19.1, 1, "79% Cl 3p"], [13.6, 20.3, 2, "82% Cl 3p"], [14.0, 20.9, 2, "84% Cl 3p"], [16.6, 15.5, 1, "53% Cl 3p, 34% Sn 5s"], [17.1, 14.5, 1, "46% Cl 3p, 41% Sn 5s"], [25.0, 14.7, 4, "89% Cl 3s"], [25.6, 13.0, 2, "82% Cl 3s"]], "BEB_cross_section_Å²": {"10 eV": 0.00994, "12 eV": 0.194, "15 eV": 2.18, "20 eV": 5.82, "30 eV": 10.4, "50 eV": 13.6, "70 eV": 14.0, "100 eV": 13.2, "200 eV": 9.93, "500 eV": 5.59, "1000 eV": 3.32}, "its_peak": {"eV": 64, "Å²": 14.0}, "BEB_rate_coefficient_for_Maxwellian_electrons_m³_per_s": {"kT = 2 eV": 2.9e-16, "kT = 3 eV": 2.8e-15, "kT = 5 eV": 2e-14, "kT = 10 eV": 1e-13}, "agreement": "Its first level, at 9.88 eV, is 2% above ωB97M-V's vertical ionisation energy. Its peak is 12% above that on Hartree–Fock's levels, and its rate at kT = 3 eV is 28% above theirs."}, "in_ωB97M-V": {"dipole_moment_D": 2.03, "mean_polarisability_Å³": 12.6}, "atoms_in_ωB97X-D3(BJ)_Å": "Sn 0.000 0.000 0.000; Cl -1.458 1.236 1.306; Cl 0.091 1.012 -2.080; Cl 2.103 0.183 0.949", "run_times": ["ωB97X-D3(BJ) relaxations of a neutral species, with its vibrations, and its single points in four functionals and with spin–orbit coupling, and its ions at that structure, its Hartree–Fock orbitals and its dipole in small fields, in PySCF (4 atoms): 537 s on 4 vCPUs (AMD EPYC).", "ωB97X-D3(BJ) single points of a neutral and its cation, with the neutral's Hartree–Fock orbitals and G0W0 levels, in PySCF (4 atoms): 79 s on 4 vCPUs (Intel Xeon)."]}